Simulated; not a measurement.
{"formula": "Au4Si", "space_group": "C222_1", "property": "plasma frequency and Fermi velocity", "method": {"name": "r²SCAN", "program": "The DFT code and BoltzTraP2 26.3.1", "known_error": "In our tests on 28 metals, its plasma frequencies missed the measured ones by 13% in the median and were mostly too high, most of all in the magnets Fe and FeSn, at 1.7 and 2.6 times the measured."}, "notes": ["BoltzTraP2 interpolated the bands from 508 irreducible k-points. The sums over the Fermi surface are at 300 K, without spin–orbit coupling. The plasma frequency is Drude's, unscreened. All electrons are taken to have one mean free path λ, which isn't calculated. Correlations that make electrons heavier are left out."], "structure": {"cell": {"a": 5.979, "b": 7.811, "c": 7.854}, "sites": [["Au", "8c", 0.2132, 0.1803, 0.0077], ["Au", "8c", 0.2271, 0.0005, 0.3218], ["Si", "4b", 0, 0.726, 0.25]], "relaxed_in": "r²SCAN", "starting_structure": "a calculated one from the Open Quantum Materials Database"}, "values": {"plasma_frequency_eV": 2.84, "rms_fermi_velocity_1e5_m_per_s": 7.73, "resistivity_times_mean_free_path_1e-16_ohm_m2": 48.8, "lowest_plasma_frequency_eV": 2.51, "highest_plasma_frequency_eV": 3.03, "resistivity_times_mean_free_path_along_best_axis_1e-16_ohm_m2": 44.4, "resistivity_times_mean_free_path_along_worst_axis_1e-16_ohm_m2": 59.1}, "ground_state": {"method": "r²SCAN", "program": "dft", "energy_above_hull_meV_per_atom": 0, "magnetic_order": "none"}, "notes_on_the_results": {"notes": ["The plasma frequency is 3.03 eV along c, 2.96 along b and 2.51 along a, with a root mean square of 2.84. On their own k-mesh, these sums have 0.095 states per eV and atom at the Fermi level.", "The resistivity times λ is 44.4 × 10⁻¹⁶ Ω m² along c, 45.4 along b and 59.1 along a, with a harmonic mean of 48.8."]}, "run_times": {"this_property": ["r²SCAN single point with band energies, 5 runs (10 atoms, 256 k-points): from 12 s (bands at 82 k-points) to 36 s (bands at 320 k-points) on 16 vCPUs, summing to 2.1 min.", "BoltzTraP2, band interpolation and Boltzmann transport, 3 runs (10 atoms, 5 bands): from 4 s (82 irreducible k-points) to 5 s (200 irreducible k-points) on 4 vCPUs (AMD EPYC), summing to 13 s.", "Together these used 34 vCPU-minutes."]}}